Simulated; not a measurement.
{"formula": "Cu4(NH3)(CN2)2", "space_group": "P6_3mc", "property": "electric field gradients and quadrupole couplings", "method": {"name": "r²SCAN", "program": "dft", "known_error": "In our tests on 74 crystals, 83 quadrupole couplings of various elements lay typically 10% from the measured ones, and within 25% four times in five, though small ones can be far off."}, "notes": ["The gradients are for atoms at rest. Vzz is the tensor's principal value of largest size. A coupling is the size of eQVzz/h, for the isotope's tabulated quadrupole moment Q (Stone, IAEA, INDC(NDS)-0833, 2021). A site's number counts its element's sites in the structure's order.", "Our tests had no ²H, and no ¹⁴N in a molecule. Where water or a CH₃, NH₃ or NH₄ group turns, a measured coupling is an average, and can be far smaller.", "The remaining notes are on the crystal's structure and ground state.", "The gap in r²SCAN is typically 20 to 30% too narrow, by our tests."], "values": {"sites": {"Cu1": {"Vzz_1e21_V_per_m2": -9.68, "asymmetry": 0.0, "Vzz_axis": "along c (towards a neighbouring N)", "isotope": "63Cu", "quadrupole_coupling_size_MHz": 51.5, "highest_NQR_line_MHz": 25.8}, "Cu2": {"Vzz_1e21_V_per_m2": -8.9, "asymmetry": 0.14, "Vzz_axis": "towards a neighbouring N", "isotope": "63Cu", "quadrupole_coupling_size_MHz": 47.3, "highest_NQR_line_MHz": 23.7}, "C1": {"Vzz_1e21_V_per_m2": -3.49, "asymmetry": 0.0}, "C2": {"Vzz_1e21_V_per_m2": -2.9, "asymmetry": 0.0}, "N1": {"Vzz_1e21_V_per_m2": 3.94, "asymmetry": 0.0, "isotope": "14N", "quadrupole_coupling_size_MHz": 1.95, "highest_NQR_line_MHz": 1.46}, "N2": {"Vzz_1e21_V_per_m2": -2.13, "asymmetry": 0.0, "isotope": "14N", "quadrupole_coupling_size_MHz": 1.05, "highest_NQR_line_MHz": 0.791}, "N3": {"Vzz_1e21_V_per_m2": -0.34, "asymmetry": 0.0, "isotope": "14N", "quadrupole_coupling_size_MHz": 0.166, "highest_NQR_line_MHz": 0.124}, "N4": {"Vzz_1e21_V_per_m2": 4.95, "asymmetry": 0.0, "isotope": "14N", "quadrupole_coupling_size_MHz": 2.45, "highest_NQR_line_MHz": 1.84}, "N5": {"Vzz_1e21_V_per_m2": -4.19, "asymmetry": 0.0, "isotope": "14N", "quadrupole_coupling_size_MHz": 2.07, "highest_NQR_line_MHz": 1.55}, "H": {"Vzz_1e21_V_per_m2": 3.35, "asymmetry": 0.08, "isotope": "2H", "quadrupole_coupling_size_MHz": 0.231, "highest_NQR_line_MHz": 0.178}}}, "structure": {"cell": {"a": 5.616, "c": 10.948}, "sites": [["Cu", "2b", "1/3", "2/3", 0], ["Cu", "6c", 0.1678, 0.8322, 0.4826], ["C", "2a", 0, 0, 0.1874], ["C", "2b", "1/3", "2/3", 0.2758], ["N", "2a", 0, 0, 0.0704], ["N", "2a", 0, 0, 0.296], ["N", "2b", "1/3", "2/3", 0.1681], ["N", "2b", "1/3", "2/3", 0.3927], ["N", "2b", "1/3", "2/3", 0.8228], ["H", "6c", 0.2355, 0.7645, 0.7893]], "relaxed_in": "r²SCAN", "starting_structure": "a calculated one from the Open Quantum Materials Database"}, "ground_state": {"method": "r²SCAN", "program": "dft", "energy_above_hull_meV_per_atom": 180, "magnetic_order": "none"}, "notes_on_the_results": {"notes": ["By Löwdin's projections, Cu1's d orbitals hold 9.70 electrons, and dxy + dx²−y² − (dxz + dyz)/2 − dz² is +0.24, with z along the axis of Vzz; Cu2's d orbitals hold 9.71 electrons, and dxy + dx²−y² − (dxz + dyz)/2 − dz² is +0.23, with z along the axis of Vzz. These counts move charge from anions to cations, so they compare only between sites with like neighbours, and to about 0.03 electron. A positive imbalance makes Vzz more positive, but uneven p orbitals, which aren't counted, often outweigh it."]}, "run_times": {"this_property": ["r²SCAN single point with electric field gradients (28 atoms, 196 k-points): 38 s on 4 vCPUs (AMD EPYC).", "r²SCAN single point (28 atoms, 196 k-points): 55 s on 4 vCPUs (AMD EPYC).", "Together these used 6.2 vCPU-minutes."]}}